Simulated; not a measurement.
{"formula": "TiTaNbRh", "space_group": "F-43m", "property": "orbital make-up of the electronic states", "method": {"name": "r²SCAN, with Löwdin's projections of the states", "program": "our DFT code", "known_error": "In our tests on 61 crystals, our DFT code and VASP agreed within 0.05 eV on a centre and 1 point on a share nine times in ten, but another choice of orbitals often changes a share by 10 to 60% of itself, and typically moves a centre by 0.1 eV, or by 0.3 for an early metal's d and 0.7 for a metal's p."}, "notes": ["Our DFT code projects the states on free atoms' orbitals, made orthogonal by Löwdin's method, and our own script averages over energy, so counts and shares are approximate.", "A shell's centre is the mean energy of the middle 80% of its filled states, over all its element's atoms, and its marks are the means around their 10% and 90% points. Its count includes its share of the bonds, so a formally empty shell has one too.", "Energies are from the Fermi level, and states are counted down to −12 eV, or −17 for Ti 3d, Ta 5d and Nb 4d. A shell may have gaps between its marks, so its centre is a mean and needn't be a level. Weight in a distant band can pull a mark far out, and the centre too.", "Densities of states are of both spins, and are converged to about 5%, except beside narrow peaks and in dips. Those at the Fermi level are averaged over about 0.1 eV, so beside a steep edge they take in its tail.", "The rest of the states lies in shells that aren't named, such as most elements' outer s, or in no orbital, as between the atoms. Most metals' empty p shells aren't projected on, so their neighbours' counts and shares take in part of that weight.", "These states are calculated without spin–orbit coupling, which would split Ta 5d."], "values": {"filled_shells": {"Ti 3d": {"electrons_per_atom": 2.8, "centre_eV": -1.6, "lower_mark_eV": -4.0, "upper_mark_eV": -0.3}, "Ta 5d": {"electrons_per_atom": 3.9, "centre_eV": -2.23, "lower_mark_eV": -4.2, "upper_mark_eV": -0.5}, "Nb 4d": {"electrons_per_atom": 4.6, "centre_eV": -1.6, "lower_mark_eV": -4.1, "upper_mark_eV": -0.3}, "Rh 4d": {"electrons_per_atom": 8.2, "centre_eV": -3.3, "lower_mark_eV": -4.3, "upper_mark_eV": -1.4}}, "states_at_the_fermi_level_per_eV_per_atom": 0.95, "mean_states_per_eV_per_atom_in_ranges_from_the_fermi_level": {"−1.5 to 0 eV": 1.27, "−0.3 to 0 eV": 1.16, "0 to 0.3 eV": 0.57, "0 to 1.5 eV": 0.76}, "shares_at_the_fermi_level_percent": {"Nb 4d": 40, "Ti 3d": 19, "Rh 4d": 17, "Ta 5d": 12, "the rest": 13}, "states_at_the_fermi_level_per_eV_per_atom_of_its_element": {"Ti 3d": 0.73, "Ta 5d": 0.46, "Nb 4d": 1.5, "Rh 4d": 0.63}}, "structure": {"cell": {"a": 6.365}, "sites": [["Ti", "4a", 0, 0, 0], ["Ta", "4b", 0.5, 0.5, 0.5], ["Nb", "4c", 0.25, 0.25, 0.25], ["Rh", "4d", 0.75, 0.75, 0.75]], "relaxed_in": "r²SCAN", "starting_structure": "a calculated one from the Alexandria database"}, "ground_state": {"method": "r²SCAN", "program": "our DFT code", "energy_above_hull_meV_per_atom": 83, "magnetic_order": "none"}, "notes_on_the_results": {"notes": ["Within 1.5 eV of the Fermi level the density of states, per eV and atom and averaged over about 0.1 eV, is highest (1.82) at −0.95 eV. It stays above half of that from −1.23 to +0.03 eV. Within 1.5 eV of the Fermi level it is lowest (0.18) at +0.35 eV."]}, "run_times": {"this_property": ["Our DFT code, r²SCAN single point with density of states (4 atoms, 10×10×10 k-mesh, 18×18×18 k-mesh for the density of states): 34 s on 4 vCPUs (Intel Xeon)."]}}